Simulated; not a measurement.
{"formula": "TlIrOsO6", "space_group": "Imma", "property": "band gap", "method": {"name": "HSE06, without phonons or spin–orbit coupling", "program": "dft", "known_error": "In our tests HSE06 closed several narrow gaps, of up to 0.3 eV, and an optical one of 0.75 eV. A zero can also be false where the real crystal has a lower symmetry."}, "notes": ["The calculation keeps the crystal's symmetry, so it could miss a gap that needs orbitals or charges to order, or atoms to pair."], "values": {"band_gap_eV": 0.0, "band_gap_with_spin_orbit_eV": null}, "structure": {"cell": {"a": 7.031, "b": 7.186, "c": 10.074}, "sites": [["Tl", "4e", 0, 0.25, 0.6037], ["Ir", "4c", 0.25, 0.25, 0.25], ["Os", "4a", 0, 0, 0], ["O", "4e", 0, 0.25, 0.3269], ["O", "4e", 0, 0.25, 0.9408], ["O", "16j", 0.1908, 0.053, 0.1237]], "relaxed_in": "r²SCAN", "starting_structure": "a calculated one from the Alexandria database"}, "ground_state": {"method": "r²SCAN", "program": "dft", "energy_above_hull_meV_per_atom": 62, "band_gap_eV": 0.0, "band_gap_with_spin_orbit_eV": 0.0, "magnetic_order": "none"}, "notes_on_the_results": {"notes": ["HSE06 with spin–orbit coupling wasn't run, since so plain a metal would have no gap with it either."]}, "run_times": {"this_property": ["HSE06 single point with band energies (18 atoms, 4×4×4 k-mesh, bands at 11 k-points): 57 s on 16 vCPUs (Intel Xeon).", "HSE06 single point (18 atoms, 4×4×4 k-mesh): 47 s on 16 vCPUs (Intel Xeon).", "Together these used 28 vCPU-minutes."]}}